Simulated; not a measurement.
{"formula": "Li4OsTcO6", "space_group": "C2", "property": "magnetic ordering temperature, exchange couplings and magnons", "method": {"name": "r²SCAN linear response, with a classical Monte Carlo", "program": "The DFT code and UppASD 6.0.2"}, "notes": ["These values belong to the calculated collinear order, which may well not be the real one, and another order would have others.", "The spins are turned slightly, with all the electrons free to relax, and the energy is mapped on E = −Σ J e·e over pairs of unit vectors, so a positive J favours parallel spins.", "The model leaves out anisotropy, which can hold a collinear order against a small gain.", "The Curie–Weiss temperature is much rougher than an ordering temperature, and can have the wrong sign where couplings compete.", "A coupling's neighbours are the number of such pairs that an atom of its first site has, on average.", "An element's sites are numbered as they come in the structure.", "The values leave out spin–orbit coupling.", "The remaining notes are on the crystal's structure and ground state.", "The magnetic orders were compared without spin–orbit coupling, which is strong on Os, and can change which is lowest.", "r²SCAN can choose the wrong magnetic order, or give one to a crystal that really has none."], "caution": "Some of these results are doubtful; see the notes after them.", "structure": {"cell": {"a": 5.188, "b": 8.374, "c": 5.227, "beta": 109.96}, "sites": [["Li", "2a", 0, 0.0024, 0], ["Li", "2a", 0, 0.3342, 0], ["Li", "2a", 0, 0.6633, 0], ["Li", "2b", 0, 0.5, 0.5], ["Os", "2b", 0, 0.1494, 0.5], ["Tc", "2b", 0, 0.8493, 0.5], ["O", "4c", 0.2455, 0.4997, 0.2349], ["O", "4c", 0.2479, 0.3249, 0.7224], ["O", "4c", 0.2467, 0.6716, 0.7242]], "relaxed_in": "r²SCAN", "starting_structure": "a calculated one from the Open Quantum Materials Database"}, "values": {"neel_temperature_K": null, "mean_field_temperature_K": null, "curie_weiss_temperature_K": -57, "model_keeps_the_order": false, "magnon_bandwidth_meV": null, "mean_spins_with_what_they_induce_μB": {"Os": 0.91, "Tc": 1.9}, "chief_couplings": [{"pair": "Os–Tc", "distance_Å": 2.51, "neighbours": 1, "spins": "opposed", "J_meV": -40.2}, {"pair": "Os–Tc", "distance_Å": 3.09, "neighbours": 1, "spins": "parallel", "J_meV": 7.7}, {"pair": "Os–Tc", "distance_Å": 3.09, "neighbours": 1, "spins": "opposed", "J_meV": 0.5}, {"pair": "Os–Tc", "distance_Å": 5.8, "neighbours": 2, "spins": "opposed", "J_meV": -0.15}, {"pair": "Tc–Tc", "distance_Å": 4.93, "neighbours": 2, "spins": "parallel", "J_meV": 4.4}, {"pair": "Tc–Tc", "distance_Å": 4.93, "neighbours": 2, "spins": "opposed", "J_meV": 1.3}]}, "ground_state": {"method": "r²SCAN", "program": "dft", "energy_above_hull_meV_per_atom": 38, "magnetic_order": "antiferromagnetic"}, "notes_on_the_results": {"notes": ["In this calculation it is an insulator. The moment on O2 (0.14 μB) counts as induced, and not as a spin. Induced moments are by Hirshfeld's partitioning.", "All of one atom's couplings add up to: Os +48.2, Tc +54.0 meV. In such a sum each counts as positive where it favours this order. The model fades them out between 7 and 14 Å, and each sum is of the faded ones, though the chief couplings are given whole. Pairs that the crystal's symmetry relates have different couplings in this order, which no Heisenberg model on a rigid lattice would give. The couplings are therefore averaged for all but the magnons, and then add up to: Os +40.2, Tc +40.6 meV. In the model, parallel spins lie 33 meV per spin above this order, with the structure held.", "Cooled in UppASD, the model ends in another collinear order, 2.4 meV per spin below this order. That gain is 10.5% of the cooled state's energy. In that state the Os–Tc pairs at 3.09 Å that are opposed in this order have a mean cosine of +1.00, and the Tc–Tc pairs at 4.93 Å that are parallel in this order have a mean cosine of −1.00.", "In a classical Monte Carlo (UppASD) the cooled state orders at 27 K, against 176 K in mean field. Since that state isn't the collinear order that was calculated, neither of its temperatures is given as a value. Couplings from small turns may not hold so far from the calculated order, so they suggest only that turning some spins would lower it.", "The response is on a k-mesh of 160 points, with a smearing of 0.05 eV.", "With the same couplings, quantum spins that all had one S would have mean-field and Curie–Weiss temperatures (S + 1)/S times as large as these classical ones. But the model's moments differ in size, and if the real spins do too, no such factor holds.", "The remaining notes are on the crystal's structure and ground state.", "In its magnetic order, a distortion strains the crystal by up to 0.3% and shifts atoms by up to 0.04 Å, which is averaged out in the structure that is given.", "Without a U, the gap in r²SCAN of a compound with moments on an open d shell can be several times too narrow."]}, "run_times": {"this_property": ["r²SCAN single point (24 atoms, 84 k-points, spin-polarised, light settings): 26 s on 16 vCPUs (Intel Xeon).", "r²SCAN single point with exchange couplings (24 atoms, 160 k-points, spin-polarised): 4.3 min on 16 vCPUs (Intel Xeon).", "UppASD, classical Heisenberg Monte Carlo temperature scan with the model's ground state and spin waves (4 spins and 426 couplings per cell, supercells of some thousands of spins): 2.1 min on 2 vCPUs (AMD EPYC).", "Together these used 80 vCPU-minutes."]}}